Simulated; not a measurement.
{"formula": "Y2RhAuIn4", "space_group": "Amm2", "property": "optical response and colour of a metal", "method": {"name": "r²SCAN", "program": "dft", "known_error": "In our tests on 21 metals, its reflectance near 633 nm missed the measured one by 4 percentage points in the median, but by 19 to 28 in copper, TiN and AuAl₂, and in an earlier test by 38 in VN."}, "notes": ["The spectrum is that of independent particles, without local fields or spin–orbit coupling. The free electrons' damping isn't calculated, but taken as 0.1 eV. The transitions between bands are smeared by 0.1 eV, and their lifetimes, which would smooth peaks and dips, are left out.", "A reflectance is a flat surface's at normal incidence, and the colour is that of its mirror reflection in daylight. They and ε are means over polarisations. The film is free-standing and has that mean ε, and the sunlight is AM1.5G. The sphere is far smaller than the wavelength, and a value for a range is a mean over photon energy.", "The lowest plasmon is taken as the first energy at which ε₁ rises through zero with an ε₂ under 2, or under 5 if that zero is sharp. The strongest peak of energy loss can lie far higher. Over 8 eV ε₁ often grazes zero, so the plasmon can be many eV wide, and another zero could have counted. Its energy hasn't been tested against measurement."], "structure": {"cell": {"a": 7.51, "b": 4.47, "c": 10.598}, "sites": [["Y", "2a", 0, 0, 0], ["Y", "2b", 0.5, 0, 0.1476], ["Rh", "2a", 0, 0, 0.2814], ["Au", "2b", 0.5, 0, 0.8602], ["In", "4c", 0.1949, 0, 0.7081], ["In", "4c", 0.2931, 0, 0.4341]], "relaxed_in": "r²SCAN", "starting_structure": "a calculated one from the Open Quantum Materials Database"}, "values": {"unscreened_plasma_energy_of_free_electrons_eV": 3.65, "least_unscreened_plasma_energy_over_polarisations_eV": 2.8, "polarisation_of_plasmon_and_onset": "along b", "lowest_plasmon_eV": 12.5, "interband_onset_eV": null, "reflectance_percent": {"450 nm": 51, "550 nm": 51, "633 nm": 56, "650 nm": 57}, "permittivity_at_633_nm": {"ε1": -1.8, "ε2": 21}, "interband_ε2": {"0.5 eV": 44, "0.75 eV": 31, "1 eV": 30, "1.25 eV": 24, "1.5 eV": 24, "2 eV": 20, "3 eV": 14, "5 eV": 7.0}, "plasmonic_quality_−ε1/ε2_at_633_nm": 0.08, "colour_CIELAB": {"L*": 77, "a*": 3, "b*": 1, "C*": 3}, "sunlight_absorbed_by_an_opaque_piece_percent": 44, "daylight_through_a_10_nm_film_percent": 25, "width_of_hyperbolic_range_eV": 0.0, "absorption_of_a_small_sphere_in_water_um2_per_um3": {"400 to 700 nm": 15, "700 to 1350 nm": 5.3}, "mean_interband_ε2_from_800_to_2500_nm": 29}, "ground_state": {"method": "r²SCAN", "program": "dft", "energy_above_hull_meV_per_atom": 33, "magnetic_order": "none"}, "notes_on_the_results": {"notes": ["The free electrons' plasma energy is 3.65 eV (2.8 along a, 4.4 along b and 3.5 along c). The plasmon is given for light polarised along b, where the crystal conducts best. That polarisation's ε₁ first rises through zero at 1.18 eV, but with an ε₂ of 15 that is too damped to count as a plasmon. The lowest zero that is sharp, or has little loss, is the plasmon at 12.50 eV.", "For light polarised along b, the ε₂ of the transitions between bands is already over 1 at 0.3 eV, the lowest energy that is looked at, so no onset is given. A clear window, in which it stays under 1 just above the plasmon, is looked for only where the plasmon lies under 5 eV.", "At 633 nm, depending on the polarisation, it reflects 56% along a, 54% along b and 59% along c, a contrast of 5 points.", "The absorption of a small sphere of it in water has no strong, clear peak between 0.5 and 5 eV, but rises to 75 μm² per μm³ by 5 eV. The sphere's plasmon needs ε₁ near −3.5 and a small ε₂.", "From 2.13 eV to 4.03 eV, ε₁ is negative for one polarisation and positive for another, and that is the widest of several such stretches. But to count as hyperbolic it has to be larger in size than ε₂ in both, and no such range is 0.05 eV wide. Within that stretch it comes nearest at 3.52 eV, where ε is −4.3 + 13i along a, 3.3 + 12i along b and −3.7 + 10i along c."]}, "run_times": {"this_property": ["r²SCAN single point with independent-particle optics (8 atoms, 320 k-points, 80-point k-mesh for the optics, 122 bands, k·p interpolation between the k-points): 95 s on 4 vCPUs (AMD EPYC)."]}}